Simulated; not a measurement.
{"formula": "Ru4Rh4Pt", "space_group": "I4/mmm", "property": "Mössbauer parameters", "of": {"nucleus": "99Ru"}, "method": {"name": "r²SCAN", "program": "dft", "known_error": "In our tests its isomer shifts missed 11 measured ones by 0.06 mm/s on average, of a range of 1.9."}, "notes": ["The parameters are for atoms at rest. Velocities are for the γ ray of 89.4 keV. The coupling is eQVzz, for the excited level's tabulated quadrupole moment Q of +231 mb (Stone, IAEA, INDC(NDS)-0833, 2021).", "The isomer shift is against Ru metal, from the density at the nucleus by a straight line that is fitted to the measured shifts of 11 sites. Four of those are complex ions, which we calculated in salts of our own choice. We haven't compared this nucleus's calculated couplings with measured ones.", "Spin–orbit coupling is left out, which can move the gradients at and beside Pt. In our tests it moved some heavy elements' by next to nothing, and Bi's in Bi₂Se₃ by over half."], "values": {"sites": {"Ru": {"isomer_shift_mm_per_s": -0.01, "quadrupole_coupling_mm_per_s": -0.03, "Vzz_1e21_V_per_m2": -0.33, "asymmetry": 0.27, "Vzz_axis": "at right angles to c (towards a neighbouring Rh)"}}}, "structure": {"cell": {"a": 8.086, "c": 3.798}, "sites": [["Ru", "8i", 0.342, 0, 0], ["Rh", "8h", 0.3299, 0.3299, 0], ["Pt", "2a", 0, 0, 0]], "relaxed_in": "r²SCAN", "starting_structure": "a calculated one from the Alexandria database"}, "ground_state": {"method": "r²SCAN", "program": "dft", "energy_above_hull_meV_per_atom": 9, "magnetic_order": "none"}, "notes_on_the_results": {"notes": ["By Löwdin's projections, Ru's d orbitals hold 7.15 electrons, and dxy + dx²−y² − (dxz + dyz)/2 − dz² is −0.02, with z along the axis of Vzz. These counts move charge from anions to cations, so they compare only between sites with like neighbours, and to about 0.03 electron. A positive imbalance makes Vzz more positive, but uneven p orbitals, which aren't counted, often outweigh it."]}, "run_times": {"this_property": ["r²SCAN single point with electric field gradients (9 atoms, 3,000 k-points): 19 s on 16 vCPUs (AMD EPYC).", "r²SCAN single point with electric field gradients (9 atoms, 1,536 k-points): 40 s on 4 vCPUs (AMD EPYC).", "r²SCAN single point (9 atoms, 648 k-points): 31 s on 4 vCPUs (AMD EPYC).", "Together these used 9.8 vCPU-minutes."]}}